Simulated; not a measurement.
{"formula": "Gd2BiO2", "space_group": "I4/mmm", "property": "magnetic moments under pressure", "method": {"name": "r²SCAN, from cells of slightly less and more volume with the shape and atoms relaxed, at 0 K", "program": "dft", "known_error": "In our tests of r²SCAN on three strongly magnetic metals, the net moment's fall with pressure was within 12% of the measured one in two of them, but three times too small in YFe₂, and in 29 crystals whose d ln m/d ln V was 1 or more, another meta-GGA found no magnetic order in half, and typically differed by a factor of two in the rest."}, "notes": ["The values leave out spin–orbit coupling.", "The remaining notes are on the crystal's structure and ground state.", "Without a U, r²SCAN can turn an insulating oxide or halide with moments into a metal.", "r²SCAN can choose the wrong magnetic order in a metal."], "structure": {"cell": {"a": 3.909, "c": 13.64}, "sites": [["Gd", "4e", 0, 0, 0.3335], ["Bi", "2a", 0, 0, 0], ["O", "4d", 0, 0.5, 0.25]], "relaxed_in": "r²SCAN", "starting_structure": "a calculated one from the Materials Project"}, "values": {"log_moment_slope_with_log_volume": 0.01, "hydrostatic_bulk_modulus_GPa": 71.2}, "ground_state": {"method": "r²SCAN", "program": "dft", "energy_above_hull_meV_per_atom": 0, "magnetic_order": "antiferromagnetic"}, "notes_on_the_results": {"notes": ["With 2% less and more volume (steps of 0.02 in ln V), and the shape and atoms relaxed, in the same magnetic order, the pressure changes by +1.49 and −1.36 GPa, which is a bulk modulus of 71.2 GPa. Each 1% of volume changes a by 0.27% and c by 0.46%.", "The integral of the spin density's size, which is 2.84 μB per atom, changes by −0.03% when squeezed and by +0.03% when stretched, so d ln m/d ln V is 0.01."]}, "run_times": {"this_property": ["r²SCAN relaxation in a fixed cell, 6 runs (10 atoms, 480 k-points, spin-polarised, 3 steps): 70 s to 2.5 min each on 16 vCPUs (AMD EPYC), summing to 9.4 min."]}}